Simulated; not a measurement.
{"formula": "Li2B6O9F2", "space_group": "Cc", "property": "point defect", "of": {"defect": "O vacancy", "site": ["O", "4a", 0.2514, 0.3057, 0.5701]}, "method": {"name": "HSE06 supercell at one k-point, with the atoms held where r²SCAN left them after a search in PBEsol, and corrected for its size", "program": "VASP 6.6.1, with our DFT code for the band gap and the permittivities, and pydefect 0.10.1 for the correction", "known_error": "Seven anion vacancies' levels were 0.5 eV from measured ones on average."}, "notes": ["Only the nearest neighbours are listed, so longer bonds may be left out.", "The remaining notes are on the crystal's structure and ground state.", "The gap in r²SCAN is typically 20 to 30% too narrow, by our tests."], "caution": "Some of these results are doubtful; see the notes after them.", "structure": {"cell": {"a": 4.817, "b": 16.19, "c": 10.027, "beta": 91.91}, "sites": [["Li", "4a", 0, 0.036, 0], ["Li", "4a", 0.0807, 0.2545, 0.17], ["B", "4a", -0.007, 0.0951, 0.707], ["B", "4a", 0.039, 0.3683, 0.6027], ["B", "4a", 0.2295, 0.2573, 0.4608], ["B", "4a", 0.245, 0.4663, 0.765], ["B", "4a", 0.3429, 0.1634, 0.8754], ["B", "4a", 0.4835, 0.148, 0.3419], ["O", "4a", 0.0235, 0.269, 0.3651], ["O", "4a", 0.1549, 0.4178, 0.868], ["O", "4a", 0.1813, 0.153, 0.7664], ["O", "4a", 0.192, 0.4442, 0.6355], ["O", "4a", 0.2514, 0.3057, 0.5701], ["O", "4a", 0.342, 0.1174, 0.9892], ["O", "4a", 0.3822, 0.1636, 0.2157], ["O", "4a", 0.3951, 0.4656, 0.3027], ["O", "4a", 0.4248, 0.1974, 0.4483], ["F", "4a", 0.1241, 0.054, 0.6004], ["F", "4a", 0.2654, 0.3597, 0.1516]], "relaxed_in": "r²SCAN", "starting_structure": "a calculated one from the Materials Project"}, "values": {"host_band_gap_eV": 8.12, "stable_charges": null, "transition_levels": [{"charges": "+2/0", "above_valence_band_eV": 3.63, "below_conduction_band_eV": 4.48}, {"charges": "0/-2", "above_valence_band_eV": null, "below_conduction_band_eV": null}]}, "ground_state": {"method": "r²SCAN", "program": "our DFT code", "energy_above_hull_meV_per_atom": 0, "magnetic_order": "none"}, "notes_on_the_results": {"notes": ["Charges from +2 to −2 were calculated, in a supercell of 114 atoms whose images lie 10.9 Å apart. There, at one mean-value k-point, away from Γ, VASP relaxed 16 defect structures with PBEsol, and then, with r²SCAN, the best at each charge that the defect held. A relaxation stops, often at its first step in the second functional, once it is predicted to gain under 4 meV more in the first or 8 meV in the second, and that gain is counted. One that runs out of steps may have up to 50 meV left. The size correction (after Kumagai and Oba) uses a static permittivity of 4.5 to 4.9 by axis. Of three sites it is on the one that is lowest at a charge of +2, by 1.70 and 1.98 eV in PBEsol. Its other charges were started only there, and on another site its levels may differ. Of the nine sites that O has, only three were calculated.", "VASP then ran HSE06 on five of the defect's structures and on the perfect cell, with the atoms held. Those are the states that were stable in r²SCAN or might become so, and the hybrid hasn't tested any other charge. The valence-band top is the perfect cell's highest level, moved by r²SCAN's step from its k-point to the true top, and the gap of 8.1 eV is HSE06's by our DFT code.", "The study in r²SCAN has these doubts. At a charge of −2, but for the move of the conduction-band bottom to HSE06's, electrons are bound hardly more deeply than in the perfect crystal, if at all, and may lie on the host. So that charge isn't counted. Whether a charge more negative than 0 is stable isn't known, since that turns on an energy that this method can't give. The hybrid ran only on its structures, so a level beside a charge of −2 isn't settled here either.", "As the Fermi level rises through the gap, the defect's charge seems to go from +2 to 0, then −2. (+2/0) lies 3.63 eV above the valence-band top and 4.48 eV below the conduction-band bottom. It takes more than one electron at once (negative U), and there the charge +1 lies 0.84 eV higher. (0/−2) isn't settled, and came out 6.84 eV above the valence-band top and 1.27 eV below the conduction-band bottom. It takes more than one electron at once (negative U), and there the charge −1 lies 0.50 eV higher.", "Counting from the valence-band top, the study from r²SCAN's energies, in the same gap, has (+2/0) at 3.64 eV; (0/−2) at 6.81 eV. Not all of that study's levels are settled.", "At a charge of +2, one B atom nearby moves 1.9 Å away from the site, and then has 3 O at 1.36 to 1.60 Å and 1 F at 1.59 Å. At a charge of 0, its 2 nearest B (at first 1.35 to 1.48 Å away) move about 0.25 Å inwards. At a charge of −2, its 2 nearest B (at first 1.35 to 1.48 Å away) move by up to 0.6 Å inwards.", "HSE06 often makes so wide a gap too narrow, by a few tenths of an eV or, in the widest, by over 2 eV, so levels may lie further from one edge or both than is given, and one just inside the true gap may be missed."]}, "run_times": {"this_property": ["Our DFT code, r²SCAN single point (38 atoms, 30 k-points): 26 s on 4 vCPUs (Intel Xeon).", "Our DFT code, HSE06 single point with band energies (38 atoms, 20 k-points, bands at 1 k-point): 94 s on 16 vCPUs (AMD EPYC).", "Our DFT code, r²SCAN single point with band energies (38 atoms, 48 k-points, bands at 4 k-points): 9 s on 16 vCPUs (AMD EPYC).", "Our DFT code, r²SCAN DFPT Γ-point phonons, permittivity and Born charges with their ground state (38 atoms, 30 k-points, further k-points of its own for the field's response): 99 s on 16 vCPUs (AMD EPYC).", "pydefect, finite-size charge corrections, 20 runs: 2 to 4 s each on 4 vCPUs, summing to 42 s.", "Its runs, timed or not, include those on the perfect crystal, and the semilocal search for the defect's structures."]}}